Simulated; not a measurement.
{"formula": "CuCoGeS4", "space_group": "Imma", "property": "effective masses", "method": {"name": "r²SCAN without spin–orbit coupling or phonons, as the bare bands' conductivity masses, averaged over each edge's carriers at 300 K", "program": "The DFT code and BoltzTraP2 26.3.1", "known_error": "We have no test on the edges of a gap that may lie between d levels, whose masses depend strongly on the functional."}, "notes": ["A carrier's mass is the harmonic mean over directions.", "The distance to the next band is the least at one k-point, among the states within 0.1 eV of the edge.", "The remaining notes are on the crystal's structure and ground state.", "r²SCAN puts Cu's and Ag's filled d levels too high, so such a compound's gap is typically 0.6 to 1.1 eV too narrow, and can close."], "caution": "Some of these results are doubtful; see the notes after them.", "structure": {"cell": {"a": 6.868, "b": 6.904, "c": 9.647}, "sites": [["Cu", "4e", 0, 0.25, 0.6311], ["Co", "4c", 0.25, 0.25, 0.25], ["Ge", "4a", 0, 0, 0], ["S", "8h", 0, 0.0291, 0.2451], ["S", "8i", 0.2424, 0.25, 0.0147]], "relaxed_in": "r²SCAN", "starting_structure": "a calculated one from the Alexandria database"}, "values": {"electron_mass_mₑ": 0.46, "electron_masses_by_direction_mₑ": {"along b": 0.4, "along c": 0.42, "along a": 0.62}, "electron_density_of_states_mass_mₑ": 0.46, "effective_density_of_conduction_states_at_300_K_per_cm3": 7.8e+18, "conduction_bottom_at": "Γ", "distance_to_the_next_conduction_band_eV": 0.5, "hole_mass_mₑ": 1.2, "hole_masses_by_direction_mₑ": {"along b": 1.1, "along c": 1.2, "along a": 1.2}, "hole_density_of_states_mass_mₑ": 2.6, "effective_density_of_valence_states_at_300_K_per_cm3": 1e+20, "valence_top_at": "Γ", "distance_to_the_next_valence_band_eV": 0.0}, "ground_state": {"method": "r²SCAN", "program": "dft", "energy_above_hull_meV_per_atom": 0, "magnetic_order": "none"}, "notes_on_the_results": {"notes": ["The gap of these bands, 0.50 eV, is well under HSE06's with spin–orbit coupling, 0.94, but HSE06 can overstate the gaps of such compounds, so either may be the nearer."]}, "run_times": {"this_property": ["r²SCAN single point with band energies, 6 runs (14 atoms, 5×5×5 k-mesh): from 9 s (bands at 46 k-points) to 18 s (bands at 320 k-points) on 16 vCPUs (AMD EPYC), summing to 88 s.", "r²SCAN single point with band energies (14 atoms, 5×5×5 k-mesh, bands at 1 k-point): 22 s on 4 vCPUs (AMD EPYC).", "BoltzTraP2, band interpolation and Boltzmann transport (14 atoms, 7 bands, 779 irreducible k-points): 24 s on 4 vCPUs (AMD EPYC).", "Together these used 27 vCPU-minutes."]}}